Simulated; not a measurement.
{"formula": "SrBiFeO4", "space_group": "P2_1/m", "property": "band gap and magnetic moments under pressure", "method": {"name": "r²SCAN+U (U = 2.5 eV on Fe), from cells of slightly less and more volume with the shape and atoms relaxed, at 0 K", "program": "dft", "known_error": "In our tests of r²SCAN on nine mostly stiff crystals without moments, the gap's dE/d ln V was on average 1.0 eV from the measured one and its dE/dP 7 meV per GPa, though a soft crystal's error per GPa can be many times that, and those tests say nothing of a magnet's slopes."}, "notes": ["The slopes leave out spin–orbit coupling, which can change them.", "The remaining notes are on the crystal's structure and ground state.", "In our tests on oxides, the gap in r²SCAN with a U missed measured ones by 0.5 eV on average, and was about as often too wide as too narrow.", "With spin–orbit coupling a gap in r²SCAN+U is usually too narrow, so it needn't be nearer the real one than the gap without.", "r²SCAN+U can choose the wrong magnetic order, or give one to a crystal that really has none."], "caution": "Some of these results are doubtful; see the notes after them.", "values": {"gap_slope_with_pressure_meV_per_GPa": -38.8, "gap_slope_with_log_volume_eV": 1.82, "least_direct_gap_slope_with_log_volume_eV": 1.6, "log_moment_slope_with_log_volume": 0.02, "hydrostatic_bulk_modulus_GPa": 46.9}, "structure": {"cell": {"a": 6.15, "b": 5.893, "c": 7.201, "beta": 114.79}, "sites": [["Sr", "2e", 0.2186, 0.25, 0.4676], ["Bi", "2e", 0.3284, 0.25, 0.0424], ["Fe", "2e", 0.784, 0.25, 0.7933], ["O", "2e", -0.016, 0.25, 0.6635], ["O", "2e", 0.0016, 0.25, 0.0739], ["O", "4f", 0.4361, 0.504, 0.2728]], "relaxed_in": "r²SCAN+U (U = 2.5 eV on Fe)", "starting_structure": "a calculated one from the Alexandria database"}, "ground_state": {"method": "r²SCAN+U", "program": "dft", "energy_above_hull_meV_per_atom": 107, "band_gap_eV": 2.91, "band_gap_with_spin_orbit_eV": 2.76, "magnetic_order": "antiferromagnetic"}, "notes_on_the_results": {"notes": ["With 2% less and more volume (steps of 0.02 in ln V), and the shape and atoms relaxed, in the same magnetic order, the pressure changes by +0.98 and −0.90 GPa, which is a bulk modulus of 46.9 GPa. Each 1% of volume changes a by 0.52%, b by 0.28% and c by 0.21%, and the angles too.", "The r²SCAN+U gap changes by −37 meV when squeezed and by +35 meV when stretched, so dE/d ln V is 1.82 eV and dE/dP is −38.8 meV per GPa.", "The least direct gap changes by −33 meV when squeezed and by +31 meV when stretched, so its dE/d ln V is 1.60 eV and its dE/dP is −34.2 meV per GPa.", "The integral of the spin density's size, which is 0.72 μB per atom, changes by −0.04% when squeezed and by +0.04% when stretched, so d ln m/d ln V is 0.02.", "Its elastic constants didn't settle whether the structure is mechanically stable, and these results are for it with its symmetry kept."]}, "run_times": {"this_property": ["r²SCAN+U relaxation in a fixed cell, 9 runs (28 atoms, 80 k-points, spin-polarised): from 42 s (3 steps) to 94 s (7 steps) on 16 vCPUs (AMD EPYC), summing to 9.6 min.", "r²SCAN+U single point with band energies, 3 runs (28 atoms, 80 k-points, spin-polarised): from 36 s to 48 s (both of those: bands at 46 k-points) on 16 vCPUs (AMD EPYC), summing to 2.1 min.", "Together these used 3.1 vCPU-hours."]}}